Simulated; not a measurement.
{"formula": "K2NpTaO6", "space_group": "Fm-3m", "property": "effective masses", "method": {"name": "r²SCAN without spin–orbit coupling or phonons, as the bare bands' conductivity masses, averaged over each edge's carriers at 300 K", "program": "The DFT code and BoltzTraP2 26.3.1", "known_error": "We have no test on magnets or on bands as narrow as its electrons', whose masses depend strongly on the functional, and whose real carriers often hop as small polarons."}, "notes": ["The distance to the next band is the least at one k-point, among the states within 0.1 eV of the edge.", "The masses are averaged over magnetic domains.", "The moments are held in their order, which a real crystal may have lost at 300 K. Another order, even of nearly the same energy, can halve or double a heavy mass.", "In reality an actinide's 5f bands are much changed by spin–orbit coupling and by correlation, which are left out, so the figures for any edge that is made of them are only a rough guide.", "The remaining notes are on the crystal's structure and ground state.", "A partly filled 5f shell has several states in r²SCAN, and a calculation can end in one that is up to 0.1 eV per atom above the lowest, with another gap and another ranking of the magnetic orders.", "The ground state's moments on neptunium are the spins alone, without the orbital moments that spin–orbit coupling brings. The real moments on neptunium, and their order, may be quite different, or they may vanish.", "r²SCAN puts the filled 5f levels of neptunium too high and the empty ones too low, so the real gap may be much wider than r²SCAN's, as it was by 1.5 to 2 eV in our tests of three dioxides.", "With spin–orbit coupling a gap in r²SCAN is usually too narrow, so it needn't be nearer the real one than the gap without.", "r²SCAN can choose the wrong magnetic order, or give one to a crystal that really has none."], "caution": "Some of these results are doubtful; see the notes after them.", "values": {"electron_mass_mₑ": 6.1, "electron_density_of_states_mass_mₑ": 8.6, "effective_density_of_conduction_states_at_300_K_per_cm3": 6.3e+20, "distance_to_the_next_conduction_band_of_its_spin_eV": 0.0, "hole_mass_mₑ": 2.7, "hole_density_of_states_mass_mₑ": 3.5, "effective_density_of_valence_states_at_300_K_per_cm3": 1.6e+20, "distance_to_the_next_valence_band_of_its_spin_eV": 0.69}, "structure": {"cell": {"a": 8.275}, "sites": [["K", "8c", 0.25, 0.25, 0.25], ["Np", "4a", 0, 0, 0], ["Ta", "4b", 0.5, 0.5, 0.5], ["O", "24e", 0.2592, 0, 0]], "relaxed_in": "r²SCAN", "starting_structure": "a calculated one from the Alexandria database"}, "ground_state": {"method": "r²SCAN", "program": "dft", "energy_above_hull_meV_per_atom": 33, "magnetic_order": "antiferromagnetic"}, "notes_on_the_results": {"notes": ["Two bands of one spin meet at the conduction bottom, to within 5 meV.", "The gap of these bands, 0.82 eV, is well under HSE06's, 2.67, so their edges may be other states than the real ones, or have other shapes.", "The magnetic cell is twice as large as the crystal's primitive cell. That folds the bands, so the next band can be the same one, brought from another wavevector.", "The remaining notes are on the crystal's structure and ground state.", "A distortion to a lower symmetry strains the crystal by up to 0.5%, which is averaged out in the structure that is given."]}, "run_times": {"this_property": ["r²SCAN single point with band energies, 4 runs (20 atoms, 200 k-points, spin-polarised): from 35 s (bands at 28 k-points) to 83 s (bands at 320 k-points) on 16 vCPUs (Intel Xeon), summing to 3.8 min.", "BoltzTraP2, band interpolation and Boltzmann transport (20 atoms, 10 bands, 144 irreducible k-points): 5 s on 4 vCPUs (Intel Xeon).", "Together these used 61 vCPU-minutes."]}}